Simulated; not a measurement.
{"formula": "MgGa2S4", "space_group": "R-3m", "property": "band gap under pressure", "method": {"name": "r²SCAN+rVV10, from cells of slightly less and more volume with the shape and atoms relaxed, at 0 K", "program": "dft", "known_error": "In our tests of r²SCAN on nine mostly stiff crystals without moments, the gap's dE/d ln V was on average 1.0 eV from the measured one and its dE/dP 7 meV per GPa, though a soft crystal's error per GPa can be many times that."}, "notes": ["Its molecules, chains or layers are only weakly bound to one another, so the modulus, and any slope per GPa, is rough.", "The remaining notes are on the crystal's structure and ground state.", "The gap in r²SCAN+rVV10 is typically 20 to 30% too narrow, by our tests."], "caution": "Some of these results are doubtful; see the notes after them.", "structure": {"cell": {"a": 3.695, "c": 36.666}, "sites": [["Mg", "3a", 0, 0, 0], ["Ga", "6c", 0, 0, 0.2369], ["S", "6c", 0, 0, 0.1234], ["S", "6c", 0, 0, 0.2963]], "relaxed_in": "r²SCAN+rVV10", "starting_structure": "a calculated one from the Alexandria database"}, "values": {"gap_slope_with_pressure_meV_per_GPa": null, "gap_slope_with_log_volume_eV": null, "least_direct_gap_slope_with_log_volume_eV": null, "hydrostatic_bulk_modulus_GPa": 38.7}, "ground_state": {"method": "r²SCAN+rVV10", "program": "dft", "energy_above_hull_meV_per_atom": 10, "band_gap_eV": 1.69, "magnetic_order": "none"}, "notes_on_the_results": {"notes": ["With 2% less and more volume (steps of 0.02 in ln V), and the shape and atoms relaxed, the pressure changes by +0.89 and −0.66 GPa, which is a bulk modulus of 38.7 GPa. Each 1% of volume changes a by 0.19% and c by 0.63%.", "The r²SCAN+rVV10 gap changes by +54 meV when squeezed and by −46 meV when stretched. Those make no single slope. The squeezed side alone gives a dE/d ln V of −2.71 eV and the stretched side −2.29, and neither counts as a result.", "The least direct gap changes by +54 meV when squeezed and by −46 meV when stretched. Those make no single slope. The squeezed side alone gives a dE/d ln V of −2.71 eV and the stretched side −2.29, and neither counts as a result.", "The remaining notes are on the crystal's structure and ground state.", "The crystal lies 10 meV per atom above another structure of this formula, one from the Materials Project in space group C2/c."]}, "run_times": {"this_property": ["r²SCAN+rVV10 relaxation in a fixed cell, 7 runs (7 atoms, 256 k-points): from 6 s (1 step) to 9 s (4 steps) on 16 vCPUs (AMD EPYC), summing to 54 s.", "r²SCAN+rVV10 single point with band energies, 3 runs (7 atoms, 100 k-points, bands at 20 k-points): 7 s each on 4 vCPUs (AMD EPYC), summing to 21 s.", "Together these used 16 vCPU-minutes."]}}